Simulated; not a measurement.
{"formula": "Sc2Ru3Si4", "space_group": "C2/c", "property": "plasma frequency and Fermi velocity", "method": {"name": "r²SCAN", "program": "The DFT code and BoltzTraP2 26.3.1", "known_error": "In our tests on 28 metals, its plasma frequencies missed the measured ones by 13% in the median and were mostly too high, most of all in the magnets Fe and FeSn, at 1.7 and 2.6 times the measured."}, "notes": ["BoltzTraP2 interpolated the bands from 300 irreducible k-points. The sums over the Fermi surface are at 300 K, without spin–orbit coupling. The plasma frequency is Drude's, unscreened. All electrons are taken to have one mean free path λ, which isn't calculated. Correlations that make electrons heavier are left out."], "structure": {"cell": {"a": 19.034, "b": 5.279, "c": 13.334, "beta": 127.79}, "sites": [["Sc", "8f", 0.0728, 0.1321, 0.1447], ["Sc", "8f", 0.1647, 0.3729, 0.8612], ["Ru", "8f", 0.0189, 0.3786, 0.9137], ["Ru", "8f", 0.1223, 0.1263, 0.4319], ["Ru", "8f", 0.2393, 0.0918, 0.7172], ["Si", "4e", 0, 0.3704, 0.25], ["Si", "4e", 0, 0.8808, 0.25], ["Si", "8f", 0.1143, 0.3625, 0.6075], ["Si", "8f", 0.1723, 0.2487, 0.0676], ["Si", "8f", 0.2366, 0.1237, 0.3999]], "relaxed_in": "r²SCAN", "starting_structure": "a measured one from the Crystallography Open Database"}, "values": {"plasma_frequency_eV": 1.07, "rms_fermi_velocity_1e5_m_per_s": 1.22, "resistivity_times_mean_free_path_1e-16_ohm_m2": 57.2, "lowest_plasma_frequency_eV": 1.0, "highest_plasma_frequency_eV": 1.13, "resistivity_times_mean_free_path_along_best_axis_1e-16_ohm_m2": 53.7, "resistivity_times_mean_free_path_along_worst_axis_1e-16_ohm_m2": 61.7}, "ground_state": {"method": "r²SCAN", "program": "dft", "energy_above_hull_meV_per_atom": 0, "magnetic_order": "none"}, "notes_on_the_results": {"notes": ["The plasma frequency is 1.13 eV along b, 1.08 at 18° from [101] and 1.00 at 6° from [10−1], with a root mean square of 1.07. On their own k-mesh, these sums have 0.43 states per eV and atom at the Fermi level.", "The resistivity times λ is 53.7 × 10⁻¹⁶ Ω m² along b, 56.9 at 17° from [101] and 61.7 at 8° from [10−1], with a harmonic mean of 57.2."]}, "run_times": {"this_property": ["r²SCAN single point with band energies, 5 runs (36 atoms, 96 k-points): from 27 s (bands at 43 k-points) to 2.8 min (bands at 320 k-points) on 16 vCPUs (AMD EPYC), summing to 7.2 min.", "BoltzTraP2, band interpolation and Boltzmann transport, 3 runs (36 atoms, 7 bands): from 4 s (43 irreducible k-points) to 4 s (300 irreducible k-points) on 4 vCPUs, summing to 12 s.", "Together these used 1.9 vCPU-hours."]}}